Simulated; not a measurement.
{"formula": "Sc2ZrMoO8", "space_group": "Cmmm", "property": "orbital make-up of the electronic states", "method": {"name": "r²SCAN, with Löwdin's projections of the states", "program": "our DFT code", "known_error": "In our tests on 61 crystals, our DFT code and VASP agreed within 0.05 eV on a centre and 1 point on a share nine times in ten, but another choice of orbitals often changes a share by 10 to 60% of itself, and typically moves a centre by 0.1 eV, or by 0.3 for an early metal's d and 0.7 for a metal's p."}, "notes": ["Our DFT code projects the states on free atoms' orbitals, made orthogonal by Löwdin's method, and our own script averages over energy, so counts and shares are approximate.", "A shell's centre is the mean energy of the middle 80% of its filled states, over all its element's atoms, and its marks are the means around their 10% and 90% points. Its count includes its share of the bonds, so a formally empty shell has one too.", "What a shell has below the lowest energy that is counted, as in the 2s bands of N, O and F, is left out, so its count can be short.", "Energies are from the valence-band top, and states are counted down to −12 eV. A shell may have gaps between its marks, so its centre is a mean and needn't be a level. Weight in a distant band can pull a mark far out, and the centre too.", "The shares of the highest filled and the lowest empty state are means over any states that are degenerate with them. Those within 0.3 eV can differ, since a flatter band nearby can outweigh that state.", "The rest of the states lies in shells that aren't named, such as most elements' outer s, or in no orbital, as between the atoms. Most metals' empty p shells aren't projected on, so their neighbours' counts and shares take in part of that weight.", "The d shell of Sc is wide enough to take in part of the neighbours' states, so its weight in the filled states can be too high.", "The remaining notes are on the crystal's structure and ground state.", "The gap in r²SCAN is typically 20 to 30% too narrow, by our tests."], "values": {"filled_shells": {"Sc 3d": {"electrons_per_atom": 1.1, "centre_eV": -2.77, "lower_mark_eV": -4.8, "upper_mark_eV": -1.2}, "Zr 4d": {"electrons_per_atom": 1.7, "centre_eV": -3.4, "lower_mark_eV": -5.1, "upper_mark_eV": -1.7}, "Mo 4d": {"electrons_per_atom": 3.3, "centre_eV": -4.69, "lower_mark_eV": -5.4, "upper_mark_eV": -2.8}, "O 2p": {"electrons_per_atom": 4.9, "centre_eV": -2.42, "lower_mark_eV": -4.8, "upper_mark_eV": -0.8}}, "shares_within_0.3_eV_of_the_valence_band_top_percent": {"O 2p": 99, "Sc 3d": 1, "the rest": 1}, "shares_within_0.3_eV_of_the_conduction_band_bottom_percent": {"Mo 4d": 64, "O 2p": 24, "Sc 3d": 4, "Zr 4d": 3, "the rest": 5}, "shares_of_the_highest_filled_state_percent": {"O 2p": 99}, "shares_of_the_lowest_empty_state_percent": {"Mo 4d": 66, "O 2p": 19, "Sc 3d": 4, "Zr 4d": 4, "the rest": 7}}, "structure": {"cell": {"a": 6.69, "b": 6.839, "c": 6.299}, "sites": [["Sc", "4k", 0, 0, 0.2482], ["Zr", "2b", 0.5, 0, 0], ["Mo", "2c", 0.5, 0, 0.5], ["O", "4g", 0.196, 0, 0], ["O", "4h", 0.2151, 0, 0.5], ["O", "8n", 0, 0.3121, 0.2718]], "relaxed_in": "r²SCAN", "starting_structure": "a calculated one from the Alexandria database"}, "ground_state": {"method": "r²SCAN", "program": "our DFT code", "energy_above_hull_meV_per_atom": 76, "magnetic_order": "none"}, "run_times": {"this_property": ["Our DFT code, r²SCAN single point with density of states (12 atoms, 144 k-points, 1,296-point k-mesh for the density of states): 14 s on 16 vCPUs (AMD EPYC)."]}}